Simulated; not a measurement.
{"formula": "LiPSe2", "space_group": "Cc", "property": "band gap", "method": {"name": "HSE06, without phonons or spin–orbit coupling, but for the values that name the coupling", "program": "dft", "known_error": "In our tests on 150 semiconductors to which it gave 1 to 4 eV, HSE06 missed the measured gap by 0.3 eV on average, and was up to about 1 eV too narrow in ionic ones."}, "notes": ["HSE06's band edges were sought on its k-mesh, at points where the ground state's bands lie at or near their edges, and where its own levels pointed to a narrower gap. So a place that symmetry doesn't fix is usually taken from those bands, and is only rough.", "Coordinates of k are in the reciprocal axes of the conventional cell."], "structure": {"cell": {"a": 12.273, "b": 5.597, "c": 5.513, "beta": 112.18}, "sites": [["Li", "4a", 0, 0.2253, 0], ["P", "4a", 0.2099, 0.2935, 0.6586], ["Se", "4a", 0.0152, 0.2671, 0.518], ["Se", "4a", 0.2534, 0.3043, 0.2802]], "relaxed_in": "r²SCAN", "starting_structure": "a calculated one, made by putting other elements into a structure from the Materials Project or the Crystallography Open Database and relaxing it with the learned potential PET-OMat"}, "values": {"band_gap_eV": 1.58, "gap_type": "indirect", "valence_top_at": "near k = (0.37, 0.54, −0.36)", "conduction_bottom_at": "near k = (0, 0.51, 0)", "least_direct_gap_eV": 1.67, "least_direct_gap_at": "near k = (0, 0.51, 0)", "band_gap_with_spin_orbit_eV": 1.55}, "ground_state": {"method": "r²SCAN", "program": "dft", "energy_above_hull_meV_per_atom": 71, "band_gap_eV": 1.12, "magnetic_order": "none"}, "notes_on_the_results": {"notes": ["The gap with spin–orbit coupling is HSE06's, less the 0.03 eV that the coupling takes from the gap in r²SCAN on this structure."]}, "run_times": {"this_property": ["HSE06 single point with band energies (8 atoms, 100 k-points, bands at 5 k-points): 34 s on 16 vCPUs (Intel Xeon).", "r²SCAN+SOC single point with band energies (8 atoms, 48 k-points, with a search for the band edges over many further k-points): 22 s on 16 vCPUs (Intel Xeon).", "Together these used 15 vCPU-minutes.", "Of these, the runs added for a study of the band edges with spin–orbit coupling (methods run: r²SCAN+SOC) used 5.9 vCPU-minutes.", "A calculation may also rest on runs that weren't added for it."]}}